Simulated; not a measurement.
{"formula": "Ag2HgGeTe2S2", "space_group": "C2", "property": "point defect", "of": {"defect": "interstitial H"}, "method": {"name": "HSE06 supercell at one k-point, with the atoms held where r²SCAN+rVV10 left them after a search in PBEsol, and corrected for its size", "program": "VASP 6.6.1, with our DFT code for the band gap and the permittivities, and pydefect 0.10.1 for the correction", "known_error": "Hydrogen's levels were 0.09 eV from measured ones on average in eight semiconductors."}, "notes": ["Charges from +1 to −1 were calculated, in a supercell of 48 atoms whose images lie 11.2 Å apart. There, at one mean-value k-point, away from Γ, VASP relaxed eleven defect structures with PBEsol, and then, with r²SCAN+rVV10, the best at each charge that the defect held. A relaxation stops, often at its first step in the second functional, once it is predicted to gain under 4 meV more in the first or 8 meV in the second, and that gain is counted. One that runs out of steps may have up to 50 meV left. The size correction (after Kumagai and Oba) uses a static permittivity of 12.4 to 16.5 by axis, from our DFT code's perturbation theory with r²SCAN. That functional gives this crystal a direct gap of only 0.45 eV, so the permittivity is a rough one, from a coarse k-mesh that avoids the points of high symmetry.", "Only its likeliest places were calculated, so a lower one may have been missed. Only the nearest neighbours are listed, so longer bonds may be left out.", "A shallow level's depth isn't the hybrid's own, since the model takes its mass and permittivity from the study in r²SCAN.", "The remaining notes are on the crystal's structure and ground state.", "r²SCAN+rVV10 puts Cu's and Ag's filled d levels too high, so such a compound's gap is typically 0.6 to 1.1 eV too narrow, and can close.", "With spin–orbit coupling a gap in r²SCAN+rVV10 is usually too narrow, so it needn't be nearer the real one than the gap without."], "caution": "Some of these results are doubtful; see the notes after them.", "structure": {"cell": {"a": 13.286, "b": 5.929, "c": 5.912, "beta": 114.69}, "sites": [["Ag", "4c", 0.245, 0, 0.3191], ["Hg", "2a", 0, 0.4226, 0], ["Ge", "2b", 0, 0.9197, 0.5], ["Te", "4c", 0.139, 0.1829, 0.8427], ["S", "4c", 0.1063, 0.7268, 0.3582]], "relaxed_in": "r²SCAN+rVV10", "starting_structure": "a calculated one from the Open Quantum Materials Database"}, "values": {"host_band_gap_eV": 0.86, "stable_charges": [1, 0], "transition_levels": [{"charges": "+1/0", "above_valence_band_eV": 0.86, "below_conduction_band_eV": 0.0, "kind": "shallow donor"}]}, "ground_state": {"method": "r²SCAN+rVV10", "program": "our DFT code", "energy_above_hull_meV_per_atom": 47, "magnetic_order": "none"}, "notes_on_the_results": {"notes": ["VASP then ran HSE06 on four of the defect's structures and on the perfect cell, with the atoms held. Those are the states that were stable in r²SCAN or might become so, and the hybrid hasn't tested any other charge. The valence-band top is the perfect cell's highest level, moved by r²SCAN's step from its k-point to the true top, and the gap of 0.9 eV is HSE06's by our DFT code. These values leave out spin–orbit coupling, which narrows the ground state's gap by 0.11 eV.", "As the Fermi level rises through the gap, the defect's charge goes from +1 to 0. (+1/0) is shallow: no deeper state of its electron was found, and a hydrogen-like model with a calculated band mass of 0.13 free-electron masses binds it by under 0.01 eV. No negative state was found to be stable in the gap (though the crossing (+1/−1) lies only 0.18 eV inside the conduction band).", "Counting from the valence-band top, the study from r²SCAN+rVV10's energies, in the same gap, has (+1/0) shallow, under 0.01 eV from the conduction-band bottom by a hydrogen-like model.", "At a charge of +1, it has 1 S at 1.38 Å, and one Ag atom has moved 0.8 Å away from it.", "These further numbers aren't settled. Another state at a charge of 0 isn't counted, since some of the charge is in a band. If it is counted, then by HSE06's own states, at +1, 0 and −1, (+1/0) lies 0.72 eV inside the conduction band. The energy of so spread an electron depends on the cell. At its one k-point, the perfect crystal's lowest empty level lies 0.88 eV above the conduction-band bottom, and the electron gains up to 0.10 eV by exchange with itself."]}, "run_times": {"this_property": ["Our DFT code, r²SCAN single point, 2 runs (8 atoms): 6 s (48 k-points) and 11 s (200 k-points) on 4 vCPUs.", "Our DFT code, r²SCAN single point with band energies, 4 runs (8 atoms): from 11 s (120 k-points, bands at 10 k-points) to 35 s (120 k-points, bands at 179 k-points) on 4 vCPUs (Intel Xeon), summing to 83 s.", "Our DFT code, HSE06 single point with band energies (8 atoms, 75 k-points, bands at 3 k-points): 81 s on 16 vCPUs (AMD EPYC).", "Our DFT code, HSE06 single point (8 atoms, 75 k-points): 70 s on 16 vCPUs (AMD EPYC).", "Our DFT code, r²SCAN DFPT permittivity and Born charges with their ground state (8 atoms, 42 k-points): 4.3 min on 4 vCPUs (Intel Xeon 6975P-C).", "Our DFT code, r²SCAN DFPT Γ-point phonons with their ground state (8 atoms, 42 k-points): 33 min on 4 vCPUs (Intel Xeon 6975P-C).", "pydefect, finite-size charge corrections, 14 runs: 2 to 4 s each on 4 vCPUs (AMD EPYC), summing to 38 s.", "Its runs, timed or not, include those on the perfect crystal, and the semilocal search for the defect's structures."]}}